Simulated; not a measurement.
{"formula": "MgScNb2N4", "space_group": "P2/m", "property": "relaxed structure and formation energy", "method": {"name": "r²SCAN", "program": "dft", "known_error": "On compounds other than oxides and halides in our tests, it missed measured formation enthalpies by 0.06 eV per atom and volumes by 1.6% on average. Its competing phases and elements may have used any of our builds. Put on one zero, their energies agreed within 0.13 meV per atom in nine of ten, but about one magnetic run in fifty ended in another state."}, "notes": ["A learned potential took the relaxation's first steps, and DFT finished it. No distortion of lower symmetry was looked for, except any that an order of spins or orbitals brings, so the crystal may be unstable against one.", "The hull is built from a list of measured and predicted phases of these elements, in the same method. Most of those were relaxed by a learned potential and then loosely by DFT, which in a few left the potential's cell as it was.", "In our tests the cohesive energies of 22 transition metals missed by 0.4 eV per atom on average, and a compound carries its elements' errors in proportion.", "The states at the Fermi level are averaged over about 0.1 eV.", "A label such as Nb1 counts that element's sites, in the structure's order.", "The formation energy is relative to hcp Mg, hcp Sc (ferromagnetic in r²SCAN, unlike the real metal; the moments lower that metal by about 40 meV per Sc atom), bcc Nb and N₂ molecules.", "Our list of phases has no other structure of this formula, so none was compared."], "structure": {"cell": {"a": 5.326, "b": 3.085, "c": 5.485, "beta": 108.96}, "sites": [["Mg", "1a", 0, 0, 0], ["Sc", "1e", 0.5, 0.5, 0], ["Nb", "1f", 0, 0.5, 0.5], ["Nb", "1g", 0.5, 0, 0.5], ["N", "2m", 0.2461, 0, 0.7484], ["N", "2n", 0.2499, 0.5, 0.2541]], "relaxed_in": "r²SCAN", "before_relaxation": {"source": "a calculated one from the Alexandria database", "space_group": "P2/m", "cell": {"a": 5.36, "b": 3.103, "c": 5.532, "beta": 108.89}, "sites": [["Mg", "1a", 0, 0, 0], ["Sc", "1e", 0.5, 0.5, 0], ["Nb", "1f", 0, 0.5, 0.5], ["Nb", "1g", 0.5, 0, 0.5], ["N", "2m", 0.2471, 0, 0.7502], ["N", "2n", 0.2492, 0.5, 0.2523]]}}, "values": {"formation_energy_eV_per_atom": -1.484, "energy_above_hull_meV_per_atom": 109, "cohesive_energy_eV_per_atom": 6.2, "band_gap_eV": 0.0, "states_at_fermi_level_per_eV_per_atom": 0.39, "unenhanced_sommerfeld_coefficient_mJ_per_K2_per_mol_of_atoms": 0.91, "density_g_per_cm3": 6.06, "volume_Å3_per_atom": 10.65, "magnetic_order": "none", "dimensions_of_bonding": 3, "is_polar": false, "nearest_neighbours_Å": {"Nb–N": 2.18, "Mg–N": 2.19, "Sc–N": 2.21}, "neighbours": {"Mg": "6 N (2 at 2.19 and 4 at 2.21 Å) [MgN₆ octahedron]", "Sc": "6 N (4 at 2.21 and 2 at 2.22 Å), 4 Mg at 3.08 Å, 2 Sc at 3.08 Å and 6 Nb (2 at 3.14 and 4 at 3.15 Å) [ScN₆ octahedron]", "Nb1": "6 N (2 at 2.18 and 4 at 2.19 Å), 6 Nb at 3.08 Å, 2 Sc at 3.14 Å and 4 Mg at 3.15 Å [NbN₆ octahedron]", "Nb2": "6 N (4 at 2.19 and 2 at 2.21 Å), 6 Nb at 3.08 Å, 2 Mg at 3.14 Å and 4 Sc at 3.15 Å [NbN₆ octahedron]", "N1": "3 Nb (2 at 2.19 and 1 at 2.21 Å), 1 Mg at 2.19 Å and 2 Sc at 2.21 Å", "N2": "3 Nb (1 at 2.18 and 2 at 2.19 Å), 2 Mg at 2.21 Å and 1 Sc at 2.22 Å"}, "shortest_distances_of_other_pairs_Å": {"Mg–Mg": 3.08}, "lowest_mixture_of_other_formulas": [{"formula": "ScNbN2", "space_group": "P6_3/mmc", "share_of_atoms": 0.5, "formation_energy_eV_per_atom": -1.874, "structure_is_by_analogy": true}, {"formula": "MgNb2N3", "space_group": "P6_3/mcm", "share_of_atoms": 0.25, "formation_energy_eV_per_atom": -1.381, "structure_is_from": "our own calculations"}, {"formula": "Mg2NbN3", "space_group": "C2/c", "share_of_atoms": 0.25, "formation_energy_eV_per_atom": -1.241, "structure_is_from": "the Materials Project"}], "energy_above_that_mixture_meV_per_atom": 109}, "notes_on_the_results": {"notes": ["Through its 6 N, Mg shares edges with 2 Mg, 4 Sc and 6 Nb, and corners with 6 Nb. Through its 6 N, Sc shares edges with 4 Mg, 2 Sc and 6 Nb, and corners with 6 Nb. Through its 6 N, Nb1 shares edges with 4 Mg, 2 Sc and 6 Nb, and corners with 6 Sc. Through its 6 N, Nb2 shares edges with 2 Mg, 4 Sc and 6 Nb, and corners with 6 Mg.", "No lower state came from starting with parallel or opposed spins."]}, "run_times": {"relaxation_and_ground_state": ["The learned potential PET-MAD, first guess at the structure, which DFT may not use (8 atoms): 8 s on 4 vCPUs (Intel Xeon).", "r²SCAN single point, 8 runs (8 atoms): from 8 s (384 k-points, light settings) to 14 s (384 k-points, spin-polarised, light settings) on 4 vCPUs (AMD EPYC), summing to 88 s.", "r²SCAN single point, 6 runs: from 9 s (8 atoms, 1,008 k-points) to 37 s (16 atoms, 192 k-points, spin-polarised, light settings) on 16 vCPUs (AMD EPYC), summing to 97 s.", "r²SCAN relaxation, 2 runs (8 atoms, 5 steps): 11 s (420 k-points) and 18 s (1,008 k-points) on 16 vCPUs (AMD EPYC).", "r²SCAN single point with band energies (8 atoms, 490 k-points, bands at 702 k-points): 10 s on 16 vCPUs (AMD EPYC).", "Together these used 43 vCPU-minutes."]}}